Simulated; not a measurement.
{"formula": "Ga3AlP4", "space_group": "P-43m", "property": "a dopant's or impurity's charge states, levels and formation energy", "of": {"defect": "Cl on P's site"}, "series": ["Guests on P's site in Ga3AlP4 (P-43m)", "Cl on P's site in different crystals"], "results": {"r²SCAN": {"method": {"name": "r²SCAN supercell at one k-point, searched from several starting structures in PBEsol, corrected for its size, and set against HSE06's band edges, with the energies of the states that are stable or nearly so from a larger supercell of 96 atoms", "program": "VASP 6.6.1 for the supercells and the alignment of the band edges, and our DFT code for the host's permittivities, gap in HSE06 and competing phases, with our own scripts for the search, the relaxations and the size correction", "known_error": "As it's run here, against 16 measured levels of s and p elements on a site (12 in Si or Ge), this method was 0.09 eV off on average, or 7% of the gap (34% at worst), where guessing mid-gap is 31% off. That passed our mark. It gave no value for 2 more. The tests of the method as it's run here weren't blind: the calculation, and our rules for which values count, were refined after results on those cases had been seen, though nothing was fitted to them. Formation energies were checked only for 8 interstitial 3d metals in Si, and were 0.43 eV (16%) from measured ones on average, and mostly too low.", "formation_energies": "They are VASP's, all lowered by 0.04 eV, which is our DFT code's difference from it on single points at a charge of +2, each with its own elements. That is because VASP's PAW files here are lighter."}, "values": {"host_band_gap_in_HSE06_eV": 2.29, "stable_charges": null, "transition_levels": [{"charges": "+2/+1", "above_valence_band_eV": null, "below_conduction_band_eV": null}, {"charges": "+1/0", "above_valence_band_eV": null, "below_conduction_band_eV": null}], "formation_energy_with_fermi_level_at_valence_band_top_eV": {"+2": -0.04, "+1": null, "0": 3.2}, "formation_energy_with_fermi_level_in_mid_gap_eV": null, "growth_for_these_energies": {"favours_the_defect": "most", "chemical_potentials_from_elements_at_0_K_eV": {"Cl": -2.23, "P": -1.05}, "in_equilibrium_with": ["elemental Ga", "solid GaP from the Materials Project", "solid AlP from the Materials Project", "solid AlCl₃ from the Materials Project"]}, "unpaired_electrons": {"+2": 0, "+1": 1, "0": 0}}, "bader_charges": {"method": "Bader's partition of r²SCAN's density in our DFT code, on VASP's structures and spins, in units of e. They are usually much smaller than formal charges.", "by_the_cell's_charge": {"+2": {"guest": -0.76, "atom_that_it_replaces": -1.24, "nearest_neighbours": [{"element": "Ga", "count": 3, "mean_charge": 0.97, "in_the_perfect_crystal": 0.92}, {"element": "Al", "count": 1, "mean_charge": 2.23, "in_the_perfect_crystal": 2.21}]}, "0": {"guest": -0.83, "atom_that_it_replaces": -1.24, "nearest_neighbours": [{"element": "Ga", "count": 1, "mean_charge": 0.99, "in_the_perfect_crystal": 0.92}, {"element": "Al", "count": 1, "mean_charge": 2.25, "in_the_perfect_crystal": 2.21}]}}}, "second_code": {"method": "Our DFT code repeated the stable states in r²SCAN as single points on VASP's structures and spins, with its own PAW files and its own energies of the elements. It then searched each for a lower electronic state, with the spin free and the atoms held. The structures, the band edges, any change in a larger supercell and any hydrogen-like estimate are taken from the first calculation, so those aren't checked. For a localised carrier only the closed shell at its structure was repeated, since its energy is taken from that.", "search_by_charge": {"+2": "It found no state more than 0.05 eV lower.", "0": "It found no state more than 0.05 eV lower."}}}, "HSE06": {"method": {"name": "HSE06 supercell at one k-point, with the atoms relaxed from where r²SCAN left them after a search in PBEsol, and corrected for its size, with r²SCAN's changes of energy in a larger supercell of 96 atoms", "program": "Our DFT code, after the semilocal runs in VASP 6.6.1, with our own scripts for the search, the relaxations and the size correction", "known_error": "As it's run here, against 18 measured levels of s and p elements on a site (13 in Si or Ge), this method was 0.08 eV off on average, or 9% of the gap (36% at worst), and mostly too high, where guessing mid-gap is 32% off. That passed our mark. The tests of the method as it's run here weren't blind: the calculation, and our rules for which values count, were refined after results on those cases had been seen, though nothing was fitted to them."}, "values": {"host_band_gap_eV": 2.29, "stable_charges": [2, 1, 0], "transition_levels": [{"charges": "+2/+1", "above_valence_band_eV": 1.61, "below_conduction_band_eV": 0.67, "doubt": "One of its states may have a widely spread carrier, so it is less sure"}, {"charges": "+1/0", "above_valence_band_eV": 1.66, "below_conduction_band_eV": 0.63, "doubt": "One of its states may have a widely spread carrier, so it is less sure"}]}}, "DD-RSH-CAM": {"method": {"name": "DD-RSH-CAM supercell at one k-point, with the atoms relaxed from where r²SCAN left them after a search in PBEsol, and corrected for its size, with r²SCAN's changes of energy in a larger supercell of 96 atoms", "program": "Our DFT code, after the semilocal runs in VASP 6.6.1, with our own scripts for the search, the relaxations and the size correction", "known_error": "As it's run here, against 16 measured levels of s and p elements on a site (13 in Si or Ge), this method was 0.10 eV off on average, or 10% of the gap (42% at worst), and mostly too high, where guessing mid-gap is 31% off. That passed our mark. It gave no value for 2 more. The tests of the method as it's run here weren't blind: the calculation, and our rules for which values count, were refined after results on those cases had been seen, though nothing was fitted to them."}, "values": {"stable_charges": null, "transition_levels": null}}}, "formation_energy_from_the_elements_in_mid_gap": {"about": "The guest comes from its element at 0 K, and any atom that it replaces returns to its own, so no compound limits their chemical potentials. The Fermi level is in the middle of HSE06's gap, and each method has its own lowest charge there. The elements have r²SCAN's structures and magnetic orders in each method, but for weak moments and moves worth under 0.05 eV, and any change that r²SCAN found in a larger supercell is added in each. Unless it's noted otherwise, the r²SCAN and rev-vdW-DF2 values are VASP's, shifted by our DFT code's difference from it on single points in r²SCAN. The HSE06 value comes from the same code and supercells as its levels, with no dispersion forces. The rev-vdW-DF2 value comes from single points in VASP on r²SCAN's structures and spins, at each charge within 0.5 eV of the lowest in r²SCAN. HSE06's and rev-vdW-DF2's formation energies haven't been checked against measurements.", "r²SCAN": {"no_value": "It isn't settled in this method."}, "HSE06": {"program": "our DFT code", "charge": 2, "energy_eV": 1.19, "by_charge_with_fermi_level_at_valence_band_top_eV": {"+1": 0.51, "0": 2.17}}, "rev-vdW-DF2": {"no_value": "It isn't settled in this method."}}, "explaining_quantities": {"about": "These are for the first supercell, and the charges that came out stable, except those whose energy is only an estimate. Each functional relaxes from the last one's structure, and stops once it's predicted to gain under 8 meV more (16 in r²SCAN, after its first step), so distances may be a few hundredths of an Å off its own minimum, or still the last one's. One k-point can split bonds that should be equal, by as much as 6% for a soft centre in a narrow gap, and so a splitting of that size doesn't show a real distortion. A guest's move off its site may be false too. Orbitals are Kohn–Sham ones at the supercell's one k-point, which misses the band edges, and count from that functional's own valence-band top with no correction for the cell's charge, so they aren't transition levels. The nearest atoms needn't all be bonded.", "host_band_edges_on_r²SCAN's_structure_with_the_mean_potentials_aligned": {"r²SCAN": {"valence_band_top_eV": 0.0, "conduction_band_bottom_eV": 1.89}, "HSE06": {"valence_band_top_eV": -0.26, "conduction_band_bottom_eV": 2.03}}, "host_static_permittivity_in_r²SCAN_principal_values": [10.9, 10.9, 10.9], "r²SCAN": {"moments_and_shares": "within VASP's atomic spheres", "nearest_atoms_of_the_replaced_atom_Å": {"Ga": [2.36, 2.36, 2.36], "Al": [2.36]}, "by_charge": {"+2": {"is_settled": false, "nearest_atoms_Å": {"Al": [2.43], "Ga": [2.73, 2.74, 2.74]}, "guest_off_its_site_Å": 0.09, "largest_move_of_a_host_atom_Å": 0.35, "the_cell's_moment_μB": 0, "highest_filled_orbital": {"eV": -0.78, "percent_on_the_guest": 0}, "lowest_empty_orbital": {"eV": 1.74, "percent_on_the_guest": 4}}, "+1": {"is_settled": false, "nearest_atoms_Å": {"Al": [2.32], "Ga": [2.64, 2.67, 2.95]}, "guest_off_its_site_Å": 0.44, "largest_move_of_a_host_atom_Å": 0.37, "percent_of_the_trapped_carrier_on_the_guest": 8}, "0": {"is_settled": false, "nearest_atoms_Å": {"Al": [2.24], "Ga": [2.4, 2.92, 2.94]}, "guest_off_its_site_Å": 0.95, "largest_move_of_a_host_atom_Å": 0.66, "the_cell's_moment_μB": 0, "highest_filled_orbital": {"eV": 0.17, "percent_on_the_guest": 11}, "lowest_empty_orbital": {"eV": 1.94, "percent_on_the_guest": 2}}}}, "HSE06": {"moments_and_shares": "Hirshfeld's and Voronoi's, in our DFT code", "nearest_atoms_of_the_replaced_atom_Å": {"Ga": [2.36, 2.36, 2.36], "Al": [2.36]}, "by_charge": {"+2": {"nearest_atoms_Å": {"Al": [2.42], "Ga": [2.74, 2.74, 2.75]}, "guest_off_its_site_Å": 0.09, "largest_move_of_a_host_atom_Å": 0.36, "the_cell's_moment_μB": 0, "highest_filled_orbital": {"eV": -0.82, "percent_on_the_guest": 0}, "lowest_empty_orbital": {"eV": 2.17, "percent_on_the_guest": 4}}, "+1": {"nearest_atoms_Å": {"Al": [2.35], "Ga": [2.7, 2.78, 3.04]}, "guest_off_its_site_Å": 0.14, "largest_move_of_a_host_atom_Å": 0.57, "the_cell's_moment_μB": 1, "moment_on_the_guest_μB": 0.03, "highest_filled_orbital": {"eV": 1.79, "percent_on_the_guest": 4}, "lowest_empty_orbital": {"eV": 2.24, "percent_on_the_guest": 3}}, "0": {"nearest_atoms_Å": {"Al": [2.24], "Ga": [2.41, 2.93, 2.95]}, "guest_off_its_site_Å": 0.96, "largest_move_of_a_host_atom_Å": 0.66, "the_cell's_moment_μB": 0, "highest_filled_orbital": {"eV": 0.17, "percent_on_the_guest": 8}, "lowest_empty_orbital": {"eV": 2.37, "percent_on_the_guest": 2}}}}, "DD-RSH-CAM": {"moments_and_shares": "Hirshfeld's and Voronoi's, in our DFT code", "nearest_atoms_of_the_replaced_atom_Å": {"Al": [2.35], "Ga": [2.37, 2.37, 2.37]}, "by_charge": {"+2": {"is_settled": false, "nearest_atoms_Å": {"Al": [2.41], "Ga": [2.72, 2.72, 2.74]}, "guest_off_its_site_Å": 0.08, "largest_move_of_a_host_atom_Å": 0.34, "the_cell's_moment_μB": 0, "highest_filled_orbital": {"eV": -0.8, "percent_on_the_guest": 0}, "lowest_empty_orbital": {"eV": 2.29, "percent_on_the_guest": 4}}, "+1": {"is_settled": false, "nearest_atoms_Å": {"Al": [2.34], "Ga": [2.74, 2.8, 2.82]}, "guest_off_its_site_Å": 0.11, "largest_move_of_a_host_atom_Å": 0.4, "the_cell's_moment_μB": 1, "moment_on_the_guest_μB": 0.03, "highest_filled_orbital": {"eV": 1.79, "percent_on_the_guest": 4}, "lowest_empty_orbital": {"eV": 2.37, "percent_on_the_guest": 4}}, "0": {"is_settled": false, "nearest_atoms_Å": {"Al": [2.23], "Ga": [2.41, 2.93, 2.94]}, "guest_off_its_site_Å": 0.96, "largest_move_of_a_host_atom_Å": 0.65, "the_cell's_moment_μB": 0, "highest_filled_orbital": {"eV": 0.2, "percent_on_the_guest": 8}, "lowest_empty_orbital": {"eV": 2.49, "percent_on_the_guest": 2}}}}}, "structure": {"host": {"relaxed_in": "r²SCAN", "relaxed_by": "our DFT code", "cell": {"a": 5.459}, "sites": [["Ga", "3c", 0, 0.5, 0.5], ["Al", "1a", 0, 0, 0], ["P", "4e", 0.25, 0.25, 0.25]], "starting_structure": "an ordered model of a disordered alloy, made by putting other elements into a structure from the Materials Project or the Crystallography Open Database and relaxing it with the learned potential PET-OMat"}, "defect_in_r²SCAN": {"supercell_vectors_Å": [[-5.459, -5.459, 5.459], [-5.459, 5.459, 5.459], [-5.459, 0.0, -10.919]], "the_16_nearest_atoms_from_the_guest_by_charge_Å": {"+2, not settled": [["Al", -1.41, -1.41, -1.39], ["Ga", 1.61, 1.6, -1.51], ["Ga", -1.53, 1.6, 1.61], ["Ga", 1.61, -1.52, 1.62], ["P", -2.69, 0.06, -2.67], ["P", 0.06, -2.69, -2.67], ["P", -2.69, -2.69, 0.07], ["P", 0.02, 2.79, -2.69], ["P", 2.8, 0.01, -2.7], ["P", -2.71, 2.79, 0.03], ["P", 2.8, -2.71, 0.04], ["P", -2.71, 0.02, 2.81], ["P", 0.03, -2.71, 2.82], ["P", 2.8, 2.78, 0.08], ["P", 0.07, 2.78, 2.8], ["P", 2.79, 0.06, 2.8]], "+1, not settled": [["Al", -1.6, -1.18, -1.2], ["Ga", 1.4, -1.31, 1.82], ["Ga", 1.39, 1.86, -1.32], ["Ga", -1.61, 1.78, 1.71], ["P", -0.17, -2.47, -2.5], ["P", 2.6, -2.48, 0.24], ["P", 2.58, 0.27, -2.51], ["P", -2.91, -2.43, 0.28], ["P", -2.9, 0.31, -2.45], ["P", -0.21, -2.45, 3.02], ["P", -0.21, 3.05, -2.48], ["P", 2.55, 0.32, 3.01], ["P", 2.55, 3.04, 0.3], ["Ga", 1.18, -3.82, -1.1], ["Ga", 1.15, -1.06, -3.86], ["P", -2.91, 0.3, 3.01]], "0, not settled": [["Al", -0.77, -1.51, -1.47], ["Ga", -0.77, 1.6, 1.61], ["Ga", 2.6, 0.96, -0.92], ["Ga", 2.59, -0.96, 0.98], ["P", -1.9, 0.03, -2.78], ["P", -1.9, -2.81, 0.07], ["P", -1.9, 0.0, 2.83], ["P", -1.92, 2.83, 0.03], ["P", 1.01, 2.55, -2.49], ["P", 1.07, -2.51, 2.52], ["Ga", -3.21, 1.35, -1.31], ["Ga", -3.24, -1.46, 1.5], ["P", 0.9, -2.67, -2.65], ["P", 1.04, 2.69, 2.67], ["Al", -0.35, -1.35, 4.01], ["Ga", -0.42, 1.42, -4.0]]}}}, "notes": {"on all the methods": ["Charges from +2 to −2 were calculated, in a supercell of 48 atoms whose images lie 9.5 Å apart. There, at one mean-value k-point, away from Γ, VASP relaxed 61 defect structures with PBEsol, and then, with r²SCAN, the best at each charge that the defect held. A relaxation stops, often at its first step in the second functional, once it is predicted to gain under 4 meV more in the first or 8 meV in the second (16 after its first step), and that gain is counted. One that runs out of steps may have up to 50 meV left. The size correction (after Kumagai and Oba) uses a static permittivity of 10.9. Of the structures in PBEsol, 32 began from random distortions, at charges of +2, +1, 0 and −2, and four of these came to no usable end. Where PBEsol left other forms near the best there, the lowest few were relaxed in r²SCAN too. Last, three in PBEsol began from the best structure of a nearby charge. That stage, with its finds carried to nearby charges, lowered the first supercell's own state by 0.35 eV at 0.", "Every value leaves out spin–orbit coupling, which in r²SCAN narrows the host's gap by 0.02 eV (1%).", "The host was relaxed with its symmetry kept. On a coarser k-mesh that both codes took, VASP's gap with the supercell's PAW files differs from our DFT code's in HSE06 by +0.000 eV (+0.0%), and in DD-RSH-CAM by +0.007 eV (+0.3%).", "DD-RSH-CAM's share of exact exchange comes from the electronic permittivity in r²SCAN, and wasn't made self-consistent. Fitted to the screening in the random-phase approximation on r²SCAN's bands, its inverse range is 1.25 Å⁻¹.", "The search can still miss a lower structure. In 91 settled defects of a random sample, twelve further random starting structures at each charge that they held lowered the least energy at some Fermi level by over 0.1 eV in 11, in r²SCAN's first supercell. The median of those falls was 0.4 eV (17% of the gap), and the largest 1.9 eV. Counting unstable charges too, 27 of 424 states fell by over 0.1 eV. This record's values include no such further random structures.", "At a charge of 0, the stage with random starts replaced the search's earlier state, for a gain of under 0.5 eV. That earlier state didn't go on to any larger supercell or hybrid, where it could be the lower. ", "To scale any error here, 0.1 eV is 4.4% of this crystal's gap in HSE06. The tests and other runs of ours that the methods' notes cite mostly used earlier builds of the programs."], "on r²SCAN": ["Aligned by the mean electrostatic potential, HSE06's valence-band top lies 0.26 eV below r²SCAN's, and its conduction-band bottom 0.14 eV above r²SCAN's, whose gap is 1.89 eV with the supercell's settings. Unless it is said below, a deep level stays put while those edges move, so its depth changes by that edge's shift.", "With r²SCAN, VASP also relaxed the states that are stable or nearly so in a larger supercell, of 96 atoms whose images lie 13.4 Å apart, and corrected them likewise. That changed their energies by −0.03 eV at +2, −0.01 eV at +1, −0.04 eV at +1 with the electron trapped and −0.03 eV at 0. The results include those changes, while the structures are the first cell's. Any other charge takes the change of the nearest one that was repeated without a trapped carrier. Counting from the valence-band top, the first cell alone gave (+2/+1) at 1.57 eV; (+1/0) at 1.66 eV. Not all of that is settled.", "At a charge of +2, it has 1 Al at 2.43 Å and 3 Ga at 2.74 Å, where P had 3 Ga at 2.36 Å and 1 Al at 2.36 Å. At a charge of 0, it has 1 Al at 2.24 Å and 1 Ga at 2.40 Å, where P had 3 Ga at 2.36 Å and 1 Al at 2.36 Å (of which 2 Ga are now 2.93 Å away), and lies 0.9 Å off the site. At a charge of +1 the defect has the localised electron. 43% of its orbital is on one Ga, with 8% on one Cl nearby. The Ga's 3 bonds to P, of 2.31 Å, lengthen by 0.04 Å, and its bond to Cl, of 2.74 Å, lengthens by 0.21 Å.", "These energies put the crystal 3 meV per atom above its competing phases of other formulas, which is within the functional's error, so it is taken as level with them, which narrows the chemical potentials' range or fixes them.", "The following capture's numbers are only for information, and aren't settled, since the energy of one of its two charges isn't. At a charge of +1 the defect can capture a hole from the valence-band top, which frees 1.57 eV. The atoms then move, by 3.0 amu^½ Å in mass-weighted distance, and give 0.34 eV to phonons, so the emission peaks at 1.23 eV. That relaxation includes its change of −0.07 eV from the first supercell to the larger one in r²SCAN. Of the first supercell's 0.41 eV, 0.06 eV is the correction for the cell's size, mostly for the ions' polarisation beyond it. The motion and its forces are only those within the cell. By the forces that set off that motion, the phonons' mean energy is 26 meV, and so the Huang–Rhys factor is 13. That makes the band 0.22 eV wide at half its height in the cold, and 0.33 eV at 300 K. The two states' parabolas cross 1.1 eV up, which is the classical barrier to capture without light. Any error in HSE06's gap passes into these energies.", "At a charge of +1 the electron is loosely trapped. In our tests such ones came out up to 1.1 eV deeper than in HSE06, so that charge's energy and levels aren't settled. That charge may be the lowest in mid-gap, so the energy there isn't settled.", "These numbers aren't settled, and are only for information. The charges that came out stable are +2, +1 and 0. With the Fermi level at the valence-band top, the formation energy came out at 1.53 eV at a charge of +1. A localised carrier's energy is from an orbital of the distorted cell without it, and moves with its band edge from r²SCAN to HSE06. Counted from the valence-band top, the runs put the level (+2/+1) at 1.57 eV and the level (+1/0) at 1.68 eV. In mid-gap the formation energy came out at 2.25 eV.", "Cl₂ is taken as no richer than at 1000 K and 1 bar, and all else is at 0 K. With the Fermi level less than 0.02 eV above the valence-band top its energy is below zero, so it would form until it had pushed the Fermi level back.", "The chemical potentials rest on energies at 0 K in r²SCAN, by our DFT code, of the elements, the host and any competing phases, each relaxed within its symmetry and searched for lower magnetic states in small cells. Those phases were picked from lists of known and predicted crystals by earlier calculations and learned potentials' estimates, so one may have been missed. Unmeasured cells that seem to be only the host with a little of the guest weren't counted.", "Only the nearest neighbours are listed, so longer bonds may be left out."], "on HSE06": ["Our DFT code then relaxed the perfect cell and five of the defect's structures in HSE06, on the same lattice. The perfect cell's atoms hardly moved. The valence-band top and the gap of 2.29 eV are HSE06's by our DFT code for the crystal's own cell, whose atoms were relaxed likewise, but on a k-mesh and with its symmetry kept. That hardly changed the gap.", "At each structure's end our DFT code searched for a lower electronic state, with the net spin free. The atoms were held in that search, so it can miss a state that is lower only once they have moved. For the states that count it found none more than 0.03 eV lower.", "With r²SCAN, VASP also relaxed the states that are stable or nearly so in a larger supercell, of 96 atoms whose images lie 13.4 Å apart, and corrected them likewise. That changed their energies by −0.03 eV at +2, −0.04 eV at +1 and −0.03 eV at 0. HSE06 wasn't run in that cell, and its energies at those charges are given the same changes. Any other charge takes the change of the nearest one that was repeated without a trapped carrier. Where its own electron is spread and not trapped, that state takes the change of the one without it.", "As the Fermi level rises through the gap, the defect's charge goes from +2 to +1, then 0. (+2/+1) lies 1.61 eV above the valence-band top and 0.67 eV below the conduction-band bottom. (+1/0) lies 1.66 eV above the valence-band top and 0.63 eV below the conduction-band bottom. No negative state was found to be stable in the gap.", "Counting from the valence-band top, the study from r²SCAN's energies, in the same gap, has (+2/+1) at 1.57 eV; (+1/0) at 1.67 eV. That study's energy at a charge of +1 isn't plain r²SCAN's, whose self-interaction tends to spread a carrier. The trapped electron's energy is taken from its orbital, as calculated in the same structure without that carrier. Not all of that study's levels are settled.", "At a charge of +2, it has 1 Al at 2.42 Å and 3 Ga at 2.74 Å, where P had 3 Ga at 2.36 Å and 1 Al at 2.36 Å. At a charge of +1, with one unpaired electron, it has 1 Al at 2.35 Å and 2 Ga at 2.70 to 2.78 Å, where P had 3 Ga at 2.36 Å and 1 Al at 2.36 Å (of which 1 Ga is now 3.04 Å away). At a charge of 0, it has 1 Al at 2.24 Å and 1 Ga at 2.41 Å, where P had 3 Ga at 2.36 Å and 1 Al at 2.36 Å (of which 2 Ga are now 2.94 Å away), and lies 1.0 Å off the site.", "The defect's own relaxation in HSE06 gained 0.01 eV at +2, 0.11 eV at +1 and 0.01 eV at 0. At a charge of +1 a carrier has a wide orbital, which in so small a cell gains up to 0.13 eV too much by exchange with itself, so it may be bound that much less. With self-interaction taken out, the study in r²SCAN traps an electron 0.72 eV from the conduction-band bottom, at a charge of +1. Methods can differ by half an eV or more on such a carrier, even on one structure.", "The following capture's numbers are only for information, and aren't settled, since a carrier has a wide orbital, which so small a cell confines. At a charge of +1 the defect can capture a hole from the valence-band top, which frees 1.61 eV. The atoms then move, by 2.0 amu^½ Å in mass-weighted distance, and give 0.12 eV to phonons, so the emission peaks at 1.49 eV. Of that relaxation, 0.03 eV is the correction for the cell's size, mostly for the ions' polarisation beyond it. The motion and its forces are only those within the cell. By the forces that set off that motion, the phonons' mean energy is 25 meV, and so the Huang–Rhys factor is 4.8. That makes the band 0.13 eV wide at half its height in the cold, and 0.19 eV at 300 K. The two states' parabolas cross 4.7 eV up, which is the classical barrier to capture without light. Any error in HSE06's gap passes into these energies.", "These further numbers aren't settled. A state at a charge of −2 isn't counted, since a carrier is held only weakly or loosely, and a distortion that wasn't calculated might trap it. If it is counted, then by HSE06's own states, at +2, +1, 0 and −2, the uncounted state at a charge of −2 misses being stable by 0.34 eV.", "The charge +1 is stable by only 0.02 eV, which is within this method's error, so it may not be stable at all.", "Only the nearest neighbours are listed, so longer bonds may be left out."], "on DD-RSH-CAM": ["Our DFT code then relaxed the perfect cell and five of the defect's structures in DD-RSH-CAM, on the same lattice. The perfect cell's atoms moved by up to 0.01 Å, which gained 0.01 eV, and the defect's structures were given the same moves beforehand. The valence-band top and the gap of 2.38 eV are DD-RSH-CAM's by our DFT code for the crystal's own cell, whose atoms were relaxed likewise, but on a k-mesh and with its symmetry kept. That widened the gap by 0.01 eV. DD-RSH-CAM's share of exact exchange falls from 100% at short range to 11% at long range, which is the inverse of the crystal's electronic permittivity, and is half way between at 0.4 Å.", "At each structure's end our DFT code searched for a lower electronic state, with the net spin free. The atoms were held in that search, so it can miss a state that is lower only once they have moved. For the states that count it found none more than 0.03 eV lower.", "With r²SCAN, VASP also relaxed the states that are stable or nearly so in a larger supercell, of 96 atoms whose images lie 13.4 Å apart, and corrected them likewise. That changed their energies by −0.03 eV at +2, −0.04 eV at +1 and −0.03 eV at 0. DD-RSH-CAM wasn't run in that cell, and its energies at those charges are given the same changes. Any other charge takes the change of the nearest one that was repeated without a trapped carrier. Where its own electron is spread and not trapped, that state takes the change of the one without it.", "Its levels in DD-RSH-CAM aren't settled, since at a charge of +1 a carrier has a wide orbital, which in so small a cell gains up to 0.2 eV too much by exchange with itself.", "Counting from the valence-band top, the study from r²SCAN's energies, in HSE06's gap of 2.3 eV, has (+2/+1) at 1.57 eV; (+1/0) at 1.67 eV. That puts (+2/+1) 0.72 eV and (+1/0) 0.61 eV below HSE06's conduction-band bottom. That study's energy at a charge of +1 isn't plain r²SCAN's, whose self-interaction tends to spread a carrier. The trapped electron's energy is taken from its orbital, as calculated in the same structure without that carrier. Not all of that study's levels are settled.", "These further numbers aren't settled. A state at a charge of −2 isn't counted, since a carrier is held only weakly or loosely, and a distortion that wasn't calculated might trap it. If it is counted, then by DD-RSH-CAM's own states, at +2, +1, 0 and −2, (+2/+1) lies 0.72 eV below the conduction-band bottom, (+1/0) lies 0.69 eV below the conduction-band bottom and the uncounted state at a charge of −2 misses being stable by 0.35 eV. The energy of so spread an electron depends on the cell. At its one k-point, the perfect crystal's lowest empty level lies 0.28 eV above the conduction-band bottom, and the electron gains up to 0.21 eV by exchange with itself."]}, "run_times": ["HSE06 single point, with a search for lower states, in our DFT code, 2 runs (48 atoms): 46 to 264 s each on 8 vCPUs (AMD EPYC, Intel Xeon).", "HSE06 relaxation, with a search for lower states, in our DFT code, 6 runs (48 atoms): 112 to 652 s each on 8 vCPUs (AMD EPYC, Intel Xeon).", "HSE06 band edges of the host in our DFT code, 2 runs (8 atoms): 19 to 21 s each on 16 vCPUs (Intel Xeon).", "HSE06 relaxation of the host's own cell in our DFT code (8 atoms): 9 s on 8 vCPUs (AMD EPYC).", "DD-RSH-CAM single point, with a search for lower states, in our DFT code (48 atoms): 128 s on 8 vCPUs (AMD EPYC).", "DD-RSH-CAM relaxation, with a search for lower states, in our DFT code, 6 runs (48 atoms): 82 to 1,697 s each on 8 vCPUs (AMD EPYC, Intel Xeon).", "DD-RSH-CAM band edges of the host in our DFT code, 2 runs (8 atoms): 19 to 20 s each on 16 vCPUs (Intel Xeon).", "DD-RSH-CAM relaxation of the host's own cell in our DFT code (8 atoms): 35 s on 8 vCPUs (Intel Xeon).", "HSE06 single point of a reference in our DFT code, 2 runs (2 to 4 atoms): 5 to 16 s each on 8 vCPUs (AMD EPYC).", "r²SCAN single point, with a search for lower states, in our DFT code, 4 runs (48 atoms): 32 to 79 s each on 8 vCPUs (Intel Xeon).", "r²SCAN single point of a reference in our DFT code, 2 runs (2 to 4 atoms): 3 to 4 s each on 8 vCPUs (AMD EPYC)."]}